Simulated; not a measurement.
{"formula": "C9H9ClO", "space_group": "Fdd2", "property": "Bader charges", "method": {"name": "r²SCAN+rVV10, with Bader's analysis of the density", "program": "our DFT code", "known_error": "In our tests on over 100 crystals, our DFT code's and VASP's mean charges of an element differed by 0.01 e in the median, and by about 0.3 e at most, in perchlorates, where our DFT code's match a calculation with all the electrons."}, "notes": ["Sites are numbered by element in the order of the structure's list, and are given only where an element's atoms differ by 0.05 e or more.", "A Bader charge is not an oxidation state: in a salt it's usually smaller, and in an alloy it also counts how the atoms share the space.", "Our own script averages the atoms' charges, and gives any maximum of the density on a bond between two like atoms of a non-metal or metalloid to those atoms.", "The remaining notes are on the crystal's structure and ground state.", "In a crystal of molecules, the gap in r²SCAN+rVV10 was typically 35 to 45% narrower than by G₀W₀ in our tests."], "values": {"mean_charges_e": {"C": 0.1, "H": 0.06, "O": -1.21, "Cl": -0.25}, "charges_of_unlike_sites_e": {"C1": -0.02, "C2": 0.01, "C3": 1.0, "C4": 0.02, "C5": -0.02, "C6": -0.04, "C7": -0.01, "C8": 0.03, "C9": -0.02, "H1": 0.09, "H2": 0.07, "H3": 0.08, "H4": 0.01, "H5": 0.12, "H6": 0.07, "H7": 0.01, "H8": 0.01, "H9": 0.05}, "mean_basin_volumes_Å3": {"C": 9.9, "H": 6.3, "O": 16.7, "Cl": 30.9}}, "structure": {"cell": {"a": 18.364, "b": 44.989, "c": 3.807}, "sites": [["C", "16b", 0.0411, 0.1872, 0], ["C", "16b", 0.0547, 0.2166, 0.9169], ["C", "16b", 0.0745, 0.1338, 0.0167], ["C", "16b", 0.079, 0.4522, 0.9159], ["C", "16b", 0.0914, 0.165, 0.9166], ["C", "16b", 0.0937, 0.4227, 0.9974], ["C", "16b", 0.0973, 0.0786, 0.9879], ["C", "16b", 0.1199, 0.2237, 0.7512], ["C", "16b", 0.1242, 0.3595, 0.1573], ["H", "16b", 0.0088, 0.319, 0.6343], ["H", "16b", 0.0157, 0.2338, 0.9807], ["H", "16b", 0.029, 0.4584, 0.7843], ["H", "16b", 0.0451, 0.0746, 0.8585], ["H", "16b", 0.0539, 0.4059, 0.9264], ["H", "16b", 0.072, 0.3635, 0.2893], ["H", "16b", 0.0887, 0.0756, 0.2693], ["H", "16b", 0.1142, 0.3117, 0.1487], ["H", "16b", 0.1116, 0.362, 0.8787], ["O", "16b", 0.0199, 0.1283, 0.1904], ["Cl", "16b", 0.113, 0.0105, 0.3916]], "relaxed_in": "r²SCAN+rVV10", "starting_structure": "a measured one from the Crystallography Open Database"}, "ground_state": {"method": "r²SCAN+rVV10", "program": "our DFT code", "energy_above_hull_meV_per_atom": 173, "magnetic_order": "none"}, "notes_on_the_results": {"notes": ["The remaining notes are on the crystal's structure and ground state.", "Its volume ends 6% smaller than in the measured structure from which it began. The calculation leaves out thermal and zero-point expansion."]}, "run_times": {"this_property": ["Our DFT code, r²SCAN+rVV10 single point with Bader charges (80 atoms, 60 k-points): 53 s on 16 vCPUs (AMD EPYC)."]}}